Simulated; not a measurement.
{"molecule": "IrH2", "what": "The cross section and rate for the ionisation of iridium dihydride by electrons, with its polarisability, in the gas", "formula": "H2Ir", "about": "Each species is calculated as one molecule in vacuum, in its lowest form found. Molecules are chosen to fill series, and some have never been made.", "series": ["The ions of MH2, in the gas", "The ions of IrHX, in the gas", "The ions of IrX2, in the gas", "The ions of IrOₙH2, in the gas", "The ions of IrHₙ, in the gas", "The ions of IrH2Fₙ, in the gas", "The ions of IrH₂₋ₙFₙ, in the gas", "The ions of IrH2Clₙ, in the gas", "The ions of IrH₂₋ₙClₙ, in the gas"], "method": {"structure": "The lowest form found of the neutral, a doublet, from starts that the learned potential OrbMol-v2 proposed. It was relaxed in ωB97X-D3(BJ), in PySCF.", "cross_section": "The binary-encounter-Bethe (BEB) model of Kim and Rudd (Phys. Rev. A 50, 3954), a formula with no fitted constant, on the binding and kinetic energies of Hartree–Fock orbitals from PySCF 2.15.1. Those are in def2-TZVP. The level with the largest share (100%) of the orbital that ωB97X-D3(BJ)'s ion lacks is moved to ωB97M-V's vertical ionisation energy, as is any that lies above that, and the others keep Hartree–Fock's energies, which are often too deep. The rates depend strongly on those levels, so they're rougher than the peak. It's the total over all the ions that a collision gives, but leaves out excitation followed by autoionisation. Orbitals of like energies are listed together. Atoms beyond Ne have that basis uncontracted, and SBKJC core potentials, after Huo and Kim (Chem. Phys. Lett. 319, 576). Ionisation from those cores is left out.", "on_G₀W₀'s_levels": "The same sum, on ωB97X-D3(BJ)'s orbitals in that basis, with their binding energies from PySCF's G₀W₀ (density-fitted, by analytic continuation), and with no level moved. Each estimates a band of the photoelectron spectrum, without spin–orbit coupling, though beyond about 20 eV a real band often breaks up into satellites. Levels that DFT puts deeper than 40 eV only keep DFT's energies, and are marked so. A level's make-up is Löwdin's, in the free atoms' orbitals. Each spin has levels of its own, which only roughly stand for the ion's multiplets.", "dipole_and_polarisability": "ωB97M-V without its VV10 term, in PySCF, with all electrons in x2c-TZVPPall and diffuse functions. The polarisability is the electronic part alone, from the dipole in small static fields."}, "checks_against_measurements": ["On 1 measured peak cross section of a transition metal's compound, BEB on Hartree–Fock's levels is off by 0.30 Å² (2.0%), but that is too few to judge. BEB on G₀W₀'s levels is off by 9.7%.", "The rates, and the cross sections away from the peak, aren't checked.", "On 23 measured first photoelectron bands of transition metals' compounds (mostly closed shells), G₀W₀ is off by a mean of 0.25 eV (2.6%) and at most 0.7 eV, which passes the limit of 5% that was set beforehand. Their deeper levels aren't checked.", "On 16 measured polarisabilities (of hydrides, halides, three metallocenes and OsO4), ωB97M-V is off by a mean of 0.31 Å³ (3.6%), which passes the limit of 6% that was set beforehand, as do its trends. It had no case like this one, so this counts as unchecked."], "vertical_ionisation_energy_eV": {"ωB97M-V": 8.82, "PBE0-D3(BJ)": 8.82, "r²SCAN-D4": 8.84, "B2GP-PLYP-D3(BJ)": 8.87, "CCSD(T)": 8.83}, "Hartree–Fock_orbitals_[binding_eV,kinetic_eV,electrons]": [[10.1, 57.2, 2, "moved to the ionisation energy"], [10.2, 33.8, 1], [10.3, 55.9, 1], [10.8, 57.1, 3], [12.6, 31.6, 1], [12.7, 35.8, 1], [12.8, 19.4, 1], [13.1, 35.5, 1], [64.4, 60.1, 3], [66.2, 59.7, 3], [112.6, 45.5, 2]], "BEB_cross_section_Å²": {"10 eV": 0.143, "12 eV": 0.716, "15 eV": 2.03, "20 eV": 3.97, "30 eV": 6.21, "50 eV": 7.7, "70 eV": 7.87, "100 eV": 7.55, "200 eV": 5.96, "500 eV": 3.51, "1000 eV": 2.13}, "its_peak": {"eV": 67, "Å²": 7.87}, "BEB_rate_coefficient_for_Maxwellian_electrons_m³_per_s": {"kT = 2 eV": {"value": 3.7e-16, "with_the_methods'_highest_and_lowest_ionisation_energies": [3.6e-16, 3.7e-16]}, "kT = 3 eV": {"value": 2.6e-15, "with_the_methods'_highest_and_lowest_ionisation_energies": [2.6e-15, 2.6e-15]}, "kT = 5 eV": {"value": 1.5e-14, "with_the_methods'_highest_and_lowest_ionisation_energies": [1.5e-14, 1.5e-14]}, "kT = 10 eV": {"value": 6.6e-14, "with_the_methods'_highest_and_lowest_ionisation_energies": [6.6e-14, 6.6e-14]}}, "on_G₀W₀'s_levels": {"G₀W₀_levels_[binding_eV,kinetic_eV,electrons,make-up]": [[8.6, 55.6, 2, "100% Ir 5d"], [8.9, 54.7, 1, "100% Ir 5d"], [9.2, 54.7, 3, "97% Ir 5d"], [9.4, 44.8, 1, "72% Ir 5d, 24% Ir 6s"], [12.4, 36.3, 2, "55% Ir 5d, 44% H 1s"], [12.5, 20.8, 1, "59% H 1s, 27% Ir 6s"], [12.7, 26.5, 1, "52% H 1s, 27% Ir 5d"], [58.2, 60.4, 5, "99% Ir 5p", "DFT's"], [58.8, 60.3, 1, "100% Ir 5p", "DFT's"], [101.4, 46.7, 2, "98% Ir 5s", "DFT's"]], "BEB_cross_section_Å²": {"10 eV": 0.413, "12 eV": 1.28, "15 eV": 2.83, "20 eV": 4.94, "30 eV": 7.29, "50 eV": 8.78, "70 eV": 8.92, "100 eV": 8.5, "200 eV": 6.65, "500 eV": 3.89, "1000 eV": 2.35}, "its_peak": {"eV": 64, "Å²": 8.93}, "BEB_rate_coefficient_for_Maxwellian_electrons_m³_per_s": {"kT = 2 eV": 6.1e-16, "kT = 3 eV": 3.8e-15, "kT = 5 eV": 1.9e-14, "kT = 10 eV": 8e-14}, "agreement": "Its first level, at 8.63 eV, is 4% below ωB97M-V's vertical ionisation energy without its spin–orbit shift. Its peak is 13% above that on Hartree–Fock's levels, and its rate at kT = 3 eV is 47% above theirs."}, "in_ωB97M-V": {"dipole_moment_D": 2.06, "mean_polarisability_Å³": 5.78}, "atoms_in_ωB97X-D3(BJ)_Å": "Ir 0.000 0.000 0.000; H 0.066 -1.502 0.348; H 1.285 0.257 0.814", "run_times": ["ωB97X-D3(BJ) relaxations of a neutral species, with its vibrations, and its single points in four functionals and with spin–orbit coupling, and its ions at that structure, its Hartree–Fock orbitals and its dipole in small fields, in PySCF (3 atoms): 305 s on 4 vCPUs (AMD EPYC).", "ωB97X-D3(BJ) single points of a neutral and its cation, with the neutral's Hartree–Fock orbitals and G0W0 levels, in PySCF (3 atoms): 16 s on 4 vCPUs (AMD EPYC)."]}